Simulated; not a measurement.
{"formula": "NbCoGa", "space_group": "P-62m", "property": "relaxed structure and formation energy", "method": {"name": "r²SCAN", "program": "dft", "known_error": "On magnetic metals in our tests, it missed measured formation enthalpies by 0.08 eV per atom and volumes by 2% on average. Its competing phases and elements may have used any of our builds. Put on one zero, their energies agreed within 0.13 meV per atom in nine of ten, but about one magnetic run in fifty ended in another state."}, "notes": ["A learned potential took the relaxation's first steps, and DFT finished it. No distortion of lower symmetry was looked for, except any that an order of spins or orbitals brings, so the crystal may be unstable against one.", "The hull is built from a list of measured and predicted phases of these elements, in the same method. Most of those were relaxed by a learned potential and then loosely by DFT, which in a few left the potential's cell as it was.", "In our tests the cohesive energies of 22 transition metals missed by 0.4 eV per atom on average, and a compound carries its elements' errors in proportion.", "A label such as Co1 counts that element's sites, in the structure's order.", "The formation energy is relative to bcc Nb, ferromagnetic fcc Co (lower in r²SCAN than its usual form) and α-Ga.", "Our list of phases has no other structure of this formula, so none was compared.", "r²SCAN puts the magnetic metals Cr, Fe and Co too low in energy beside many of their compounds, so one that has been made can seem unstable, most of all where that element is among its competing phases. In our tests, the formation energies of CoSb, Co₂P, Zr₂Co, HfCo₂, FeGe, FeSi and Cr₃Si lay about 0.1 to 0.2 eV per atom above measured ones, but those of Pt's alloys with Cr or Fe (CrPt₃, FePt, FePt₃ and Fe₃Pt) lay about as far below.", "r²SCAN can give a metal moments that are too large, or that the real one lacks, and can choose the wrong order."], "caution": "Some of these results are doubtful; see the notes after them.", "structure": {"cell": {"a": 6.924, "c": 3.061}, "sites": [["Nb", "3f", 0.3866, 0, 0], ["Co", "1a", 0, 0, 0], ["Co", "2d", "1/3", "2/3", 0.5], ["Ga", "3g", 0.7245, 0, 0.5]], "relaxed_in": "r²SCAN", "before_relaxation": {"source": "a calculated one from the Alexandria database", "space_group": "P-62m", "cell": {"a": 6.751, "c": 3.276}, "sites": [["Nb", "3f", 0.3942, 0, 0], ["Co", "1a", 0, 0, 0], ["Co", "2d", "1/3", "2/3", 0.5], ["Ga", "3g", 0.7329, 0, 0.5]]}}, "values": {"formation_energy_eV_per_atom": -0.317, "energy_above_hull_meV_per_atom": 56, "cohesive_energy_eV_per_atom": 4.98, "band_gap_eV": 0.0, "states_at_fermi_level_per_eV_per_atom": 0.06, "unenhanced_sommerfeld_coefficient_mJ_per_K2_per_mol_of_atoms": 0.14, "density_g_per_cm3": 8.69, "volume_Å3_per_atom": 14.12, "magnetic_order": "ferromagnetic", "kind_of_order_is_decided_in_this_method": true, "net_moment_μB_per_formula_unit": 1.0, "dimensions_of_bonding": 3, "is_polar": false, "nearest_neighbours_Å": {"Co–Ga": 2.45, "Nb–Co": 2.64}, "neighbours": {"Nb": "5 Co (4 at 2.64 and 1 at 2.68 Å), 6 Ga (2 at 2.80 and 4 at 2.84 Å) and 2 Nb at 3.06 Å", "Co1": "6 Ga at 2.45 Å and 3 Nb at 2.68 Å", "Co2": "3 Ga at 2.53 Å, 6 Nb at 2.64 Å and 2 Co at 3.06 Å", "Ga": "4 Co (2 at 2.45 and 2 at 2.53 Å), 6 Nb (2 at 2.80 and 4 at 2.84 Å) and 2 Ga at 3.06 Å"}, "lowest_mixture_of_other_formulas": [{"formula": "Co2NbGa", "space_group": "Fm-3m", "share_of_atoms": 0.593, "formation_energy_eV_per_atom": -0.344, "structure_is_from": "the Materials Project"}, {"formula": "Nb2CoGa3", "space_group": "P6_3/mmc", "share_of_atoms": 0.222, "formation_energy_eV_per_atom": -0.386, "structure_is_from": "Alexandria"}, {"formula": "Nb3Ga2", "space_group": "P4/mbm", "share_of_atoms": 0.185, "formation_energy_eV_per_atom": -0.449, "structure_is_from": "the Materials Project"}], "energy_above_that_mixture_meV_per_atom": 56}, "notes_on_the_results": {"notes": ["The states at the Fermi level are averaged over about 0.1 eV. Its bands overlap so little that this average may be what gives it most of them, so they and the Sommerfeld coefficient are only rough.", "It has no gap, as the valence and conduction bands overlap, by at least 0.16 eV."]}, "run_times": {"relaxation_and_ground_state": ["The learned potential PET-OMat, first guess at the structure, which DFT may not use (9 atoms): 13 s on 4 vCPUs (AMD EPYC).", "r²SCAN single point, 10 runs (9 atoms): from 12 s (468 k-points, light settings) to 39 s (784 k-points, spin-polarised) on 4 vCPUs (AMD EPYC), summing to 4.4 min.", "r²SCAN single point, 4 runs (spin-polarised, light settings): from 27 s (18 atoms, 234 k-points) to 2.1 min (36 atoms, 156 k-points) on 16 vCPUs (AMD EPYC), summing to 3.5 min.", "r²SCAN relaxation, 3 runs (9 atoms, spin-polarised): from 12 s (432 k-points, 2 steps) to 25 s (396 k-points, 8 steps) on 16 vCPUs (AMD EPYC), summing to 56 s.", "r²SCAN single point (18 atoms, 252 k-points, spin-polarised, light settings): 78 s on 16 vCPUs (AMD EPYC).", "r²SCAN single point, 2 runs (18 atoms, 324 k-points, spin-polarised, light settings): 2.6 to 7.4 min each on 32 vCPUs (AMD EPYC).", "r²SCAN single point with band energies, 2 runs (9 atoms, 784 k-points, spin-polarised): 25 s (bands at 172 k-points) and 36 s (bands at 480 k-points) on 16 vCPUs (AMD EPYC).", "r²SCAN single point with band energies, 2 runs (9 atoms, 784 k-points, spin-polarised): 40 s (bands at 15 k-points) and 43 s (bands at 25 k-points) on 4 vCPUs (AMD EPYC).", "Together these used 7.6 vCPU-hours."]}}